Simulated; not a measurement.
{"title": "Si₂H₆(g) → SiH₃* + SiH₃*, at the two atoms of one dimer (bare Si and bare P) on otherwise H-covered Si(001)-2×1", "sort": "dissociative adsorption", "process": "epitaxy on Si from the vapour, or its doping, pretreatment or contamination", "equation": "Si₂H₆(g) → SiH₃* + SiH₃*", "surface": "H-covered Si(001)-2×1: rows of dimers, eight to a cell. Each dangling bond bears H, except at the reacting site. The site is the two atoms of one dimer (Si and P), which are bare. What it costs to uncover a site isn't counted. In the equation, * marks a group on the surface.", "molecules": ["disilane"], "series": [{"series": "dissociative adsorption, as the site's atoms change (reaction: Si₂H₆(g) → SiH₃* + SiH₃*; crystal: Si; face: (001)-2×1; cover of the other sites: H; site: the two atoms of one dimer)", "what_changes": "the site's atoms", "here": "at the two atoms of one dimer (bare Si and bare P)"}, {"series": "dissociative adsorption, as the reaction changes (crystal: Si; face: (001)-2×1; cover of the other sites: H; at the two atoms of one dimer (bare Si and bare P))", "what_changes": "the reaction", "here": "Si₂H₆(g) → SiH₃* + SiH₃*"}], "method": {"slab": "The slab has 7 atomic layers, and was built at the bulk's r²SCAN+rVV10 lattice constants. Its lowest two layers are held, as is the underside's ending of H. The top's reconstruction and cover were chosen, and weren't tested against others. For this record DFT relaxed all but the 64 held atoms of the slab's 158 (Si₁₁₁PH₄₆), in a periodic cell of 15.37 by 15.37 Å at 90° (2.36 nm²) that is 27.5 Å high.", "dft": "Plane-wave PAW DFT in our DFT code, with a cutoff of 510 eV (around which the plane waves fade out), the single k-point (0.25, 0.25), Gaussian smearing of 0.02 eV and a dipole correction. Each gas is one molecule in a box, at the same cutoff. Structures were converged on r²SCAN+rVV10's own forces, to 0.03 eV/Å unless a doubt says otherwise, by our optimiser, in which a learned potential only chooses the next point. Each energy is then a single point with a search for lower electronic states, magnetic ones included. The values in HSE06-D3(BJ), rev-vdW-DF2 and RPBE are such single points on r²SCAN+rVV10's structures, and not those methods' own minima or saddles. RPBE has no dispersion term, so can put a state that dispersion binds, as it does a large adsorbed molecule, far too high.", "search": "Paths were searched with the potential PET-MAD (PET-MAD-S 1.6, learned from r²SCAN without spin), with D3(BJ) added. From 2 choices of reacting atoms it relaxed 102 poses with the bonds half made, tried to climb from 16 of them to saddles, and drove the bonds from 10 other starts, and found 12 paths, repeats included. The choices were of these sorts: SiH₃ goes to the Si atom and SiH₃ to the P atom; SiH₃ goes to the P atom and SiH₃ to the Si atom. 2 of the lowest paths were then tried in DFT. The record gives one that runs downhill from the gas if there is one, and otherwise the lowest, preferring those without side reactions. Each saddle has a negative curvature in DFT, and was followed down on both sides. A lower path, or another reaction altogether, may exist. Any barrier between the gas and the path's start wasn't searched for in DFT.", "clusters": "A value “on a cluster” is the slab's in HSE06-D3(BJ), plus the named method's less HSE06-D3(BJ)'s on H18PSi10, which is cut from each structure around the reacting atoms, with H on its 12 cut bonds. A gas is its own cluster. Those runs are our DFT code's, all-electron and scalar-relativistic, with the functionals in x2c-TZVPPall with added diffuse functions, and with no counterpoise correction. CCSD(T) is on restricted Hartree–Fock orbitals, with a frozen core and frozen natural orbitals, in x2c-TZVPPall, and MP2 adds the step to x2c-QZVPPall with diffuse functions, without extrapolating. Whatever the cluster leaves out, such as most of a molecule's binding by dispersion, stays the hybrid's. As a test of the cut, the change from r²SCAN+rVV10 to HSE06-D3(BJ) in the barrier differs by 0.06 eV between cluster and slab, or 13% of that value.", "zero_point_terms": "They are harmonic, from the vibrations of 14 atoms at and around the reacting bonds, with all the others held. Each is for r²SCAN+rVV10's own states, and needn't suit a method whose value is between others.", "warnings": "The optimiser's points go through the program's interface for dynamics, which can warn of a trajectory's energy whenever the search jumps to an unrelated structure. A real change of electronic state at a given structure shows against its single point, and is then listed as a doubt."}, "known_errors": ["This sort of step missed our check against measurements. Against 3 measured activation energies of hydrides' and HCl's sticking on Si(001) and Ge(001), with zero-point terms added and the lowest of our mechanisms for each, r²SCAN+rVV10 was off by 0.33 eV on average (98% of their mean size), and too low in each. On the same structures the error was 0.26 eV (77%) in HSE06-D3(BJ), 0.21 eV (62%) in rev-vdW-DF2, 0.19 eV (57%) in RPBE. An apparent activation energy of sticking is only a rough measure of the saddle's energy from the gas.", "In 94 random steps of this kind, a second search with two to four times the tries found a path more than 0.1 eV lower, or one with no barrier, in 6, where barriers averaged 1.0 eV. Six slower ones hadn't ended, and neither search can find a mechanism that wasn't among its routes.", "On our structures, mostly of non-metals, VASP's single points repeated 133 of r²SCAN+rVV10's barriers to 0.008 eV on average (1% of their mean size), and 159 reaction energies to 0.012 eV (1%). A finer k-mesh moved such values by under 0.01 eV on average (under 1%), and by 0.17 eV at most.", "Energies are electronic ones, extrapolated to no smearing, with no zero-point, thermal or entropy terms and no spin–orbit coupling. They hold for this slab and coverage, and the slab's size wasn't varied for this case."], "reacting_bonds": {"site_and_mechanism": "SiH₃ goes to the P atom and SiH₃ to the Si atom", "bonds_to_form": ["Si159–P12", "Si160–Si11"], "bonds_to_break": ["Si159–Si160"]}, "outcome": "One saddle was found on the path.", "values": [{"quantity": "barrier", "definition": "The energy of the saddle less that of the adsorbed complex. The path itself starts 0.05 eV above the latter, and no barrier between those two was calculated.", "eV": {"r²SCAN+rVV10": 0.5, "CCSD(T) on a cluster": 0.73, "HSE06-D3(BJ)": 0.58, "rev-vdW-DF2": 0.51, "RPBE": 0.38, "ωB97M-V on a cluster": 0.68}, "agreement": "The slab's 3 methods with dispersion span 0.08 eV, or 16% of r²SCAN+rVV10's value.", "zero_point_term_to_add_eV": {"r²SCAN+rVV10": -0.06}}, {"quantity": "saddle's energy from the gas", "definition": "The energy of the saddle less that of the reactants apart. It's negative where the saddle lies below the gas's level.", "eV": {"r²SCAN+rVV10": 0.1, "CCSD(T) on a cluster": 0.2, "HSE06-D3(BJ)": -0.04, "rev-vdW-DF2": 0.09, "RPBE": 0.74, "ωB97M-V on a cluster": 0.12}, "agreement": "The slab's 3 methods with dispersion disagree on the sign, and span 0.14 eV. RPBE, without dispersion, has the same sign as r²SCAN+rVV10.", "zero_point_term_to_add_eV": {"r²SCAN+rVV10": -0.03}}, {"quantity": "reverse barrier", "definition": "The energy of the saddle less that of the path's end.", "eV": {"r²SCAN+rVV10": 0.99, "CCSD(T) on a cluster": null, "HSE06-D3(BJ)": 1.12, "rev-vdW-DF2": 0.99, "RPBE": 0.82, "ωB97M-V on a cluster": null}, "agreement": "The slab's 3 methods with dispersion span 0.13 eV, or 13% of r²SCAN+rVV10's value.", "zero_point_term_to_add_eV": {"r²SCAN+rVV10": -0.08}}, {"quantity": "largest rise", "definition": "Each method's own largest rise from one state to a later one, between the reactants and the products, among the states that it calculated. In r²SCAN+rVV10 it's from the adsorbed complex to the saddle.", "eV": {"r²SCAN+rVV10": 0.5, "CCSD(T) on a cluster": 0.73, "HSE06-D3(BJ)": 0.58, "rev-vdW-DF2": 0.51, "RPBE": 0.74, "ωB97M-V on a cluster": 0.68}, "agreement": "The slab's 3 methods with dispersion span 0.08 eV, or 16% of r²SCAN+rVV10's value.", "zero_point_term_to_add_eV": {"r²SCAN+rVV10": -0.06}}, {"quantity": "adsorption energy", "definition": "The energy of the adsorbed complex less that of the reactants apart. It's negative where the gas binds, before it reacts. Only places near the reacting sites were searched.", "eV": {"r²SCAN+rVV10": -0.4, "CCSD(T) on a cluster": -0.53, "HSE06-D3(BJ)": -0.62, "rev-vdW-DF2": -0.42, "RPBE": 0.36, "ωB97M-V on a cluster": -0.56}, "agreement": "The slab's 3 methods with dispersion agree on the sign, and span 0.22 eV, or 55% of r²SCAN+rVV10's value. RPBE, without dispersion, has the opposite sign to r²SCAN+rVV10.", "zero_point_term_to_add_eV": {"r²SCAN+rVV10": 0.03}}, {"quantity": "reaction energy", "definition": "The energy of the path's end less that of the reactants apart. It's negative where the step releases energy. The product is the minimum in which this path ends, and may not be the lowest.", "eV": {"r²SCAN+rVV10": -0.89, "CCSD(T) on a cluster": null, "HSE06-D3(BJ)": -1.16, "rev-vdW-DF2": -0.9, "RPBE": -0.08, "ωB97M-V on a cluster": null}, "agreement": "The slab's 3 methods with dispersion agree on the sign, and span 0.27 eV, or 30% of r²SCAN+rVV10's value. RPBE, without dispersion, has the same sign as r²SCAN+rVV10.", "zero_point_term_to_add_eV": {"r²SCAN+rVV10": 0.05}}], "rate_constants": {"about": "log₁₀ of rates in s⁻¹ over one saddle at one site, by harmonic transition-state theory. Each takes its method's energies, and r²SCAN+rVV10's quantum vibrations of the atoms that the zero-point terms cover, with those under 50 cm⁻¹ raised to that. The spread is that of the methods with dispersion. It isn't the whole error, since tunnelling, other paths, anharmonic motion and the other atoms' entropy are left out. None is given where a barrier is too low for the theory, or from a molecule that the method binds by under 3kT. They haven't been checked against measurements, and aren't rates of growth or etching.", "tables": [{"of": "From the gas over the saddle. It's for a free site and an ideal gas at 1 Torr, and holds while adsorbed molecules mostly desorb again. None is given where they would mostly fill the site.", "rates": [{"celsius": 400, "log10_per_second": {"r²SCAN+rVV10": 1.3, "CCSD(T) on a cluster": 0.6, "HSE06-D3(BJ)": 2.4, "rev-vdW-DF2": 1.4, "RPBE": -3.5, "ωB97M-V on a cluster": 1.2}, "spread_in_decades": 1.8}, {"celsius": 600, "log10_per_second": {"r²SCAN+rVV10": 1.7, "CCSD(T) on a cluster": 1.1, "HSE06-D3(BJ)": 2.5, "rev-vdW-DF2": 1.8, "RPBE": -2.0, "ωB97M-V on a cluster": 1.5}, "spread_in_decades": 1.4}, {"celsius": 800, "log10_per_second": {"r²SCAN+rVV10": 1.9, "CCSD(T) on a cluster": 1.5, "HSE06-D3(BJ)": 2.6, "rev-vdW-DF2": 2.0, "RPBE": -1.1, "ωB97M-V on a cluster": 1.8}, "spread_in_decades": 1.1}, {"celsius": 1000, "log10_per_second": {"r²SCAN+rVV10": 2.1, "CCSD(T) on a cluster": 1.7, "HSE06-D3(BJ)": 2.7, "rev-vdW-DF2": 2.2, "RPBE": -0.4, "ωB97M-V on a cluster": 2.0}, "spread_in_decades": 1.0}]}, {"of": "From the adsorbed complex over the saddle. The molecule can desorb instead, so this doesn't rank gases by how readily they react.", "rates": [{"celsius": 400, "log10_per_second": {"r²SCAN+rVV10": 9.0, "CCSD(T) on a cluster": 7.3, "HSE06-D3(BJ)": 8.4, "rev-vdW-DF2": 8.9, "RPBE": null, "ωB97M-V on a cluster": 7.7}, "spread_in_decades": 1.7}, {"celsius": 600, "log10_per_second": {"r²SCAN+rVV10": 9.8, "CCSD(T) on a cluster": 8.5, "HSE06-D3(BJ)": 9.4, "rev-vdW-DF2": 9.8, "RPBE": null, "ωB97M-V on a cluster": 8.8}, "spread_in_decades": 1.3}, {"celsius": 800, "log10_per_second": {"r²SCAN+rVV10": 10.3, "CCSD(T) on a cluster": 9.3, "HSE06-D3(BJ)": 10.0, "rev-vdW-DF2": 10.3, "RPBE": null, "ωB97M-V on a cluster": 9.5}, "spread_in_decades": 1.0}, {"celsius": 1000, "log10_per_second": {"r²SCAN+rVV10": 10.7, "CCSD(T) on a cluster": 9.8, "HSE06-D3(BJ)": 10.4, "rev-vdW-DF2": 10.7, "RPBE": null, "ωB97M-V on a cluster": 10.0}, "spread_in_decades": 0.9}]}, {"of": "Backwards from the path's end over the saddle.", "rates": [{"celsius": 400, "log10_per_second": {"r²SCAN+rVV10": 6.0, "HSE06-D3(BJ)": 5.0, "rev-vdW-DF2": 6.0, "RPBE": 7.2}, "spread_in_decades": 1.0}, {"celsius": 600, "log10_per_second": {"r²SCAN+rVV10": 7.6, "HSE06-D3(BJ)": 6.9, "rev-vdW-DF2": 7.6, "RPBE": 8.6}, "spread_in_decades": 0.7}, {"celsius": 800, "log10_per_second": {"r²SCAN+rVV10": 8.6, "HSE06-D3(BJ)": 8.0, "rev-vdW-DF2": 8.6, "RPBE": 9.4}, "spread_in_decades": 0.6}, {"celsius": 1000, "log10_per_second": {"r²SCAN+rVV10": 9.3, "HSE06-D3(BJ)": 8.8, "rev-vdW-DF2": 9.3, "RPBE": 10.0}, "spread_in_decades": 0.5}]}]}, "notes": ["Where two minima follow each other on the path, the saddle between them wasn't located. They can differ in conformation or in bonding.", "CCSD(T) on a cluster gave no energy for the path's end. A closed shell or a doublet on the cluster can't stand for the slab's spin.", "HSE06-D3(BJ)'s values, and those on a cluster that build on them, are less sure, since the program warned of the path's end (gap may close).", "ωB97M-V on a cluster gave no energy for the path's end. A closed shell or a doublet on the cluster can't stand for the slab's spin."], "states": {"about": "All of these are r²SCAN+rVV10's, unless a key names another method. An atom's number is its place in the cell, and a bonded neighbour is any atom within about 1.3 times the sum of the covalent radii, which at a saddle can be a mere contact. Energies count from the surface before the step, with any arriving gas far away. An imaginary wavenumber is from DFT's curvature along a direction that the optimiser's model gave, so its size is a lower limit. Stiff vibrations are the harmonic ones above 1300 cm⁻¹, of the atoms around the reacting bonds alone. Bader's charges are left out where their basins were doubtful, and on a slab with covalent bonds between like atoms, where their signs can mislead. Löwdin's are on another scale, and are too positive by the electrons that their orbitals miss, as their mean shows. Atoms' moments are Hirshfeld's. A slab's gap and edges are those of the whole thin slab at its k-points, surface states and underside included, so they aren't the material's own. Those points omit Γ, so they can overstate even the slab's gap, and serve only to compare states. Where a molecule has no bound empty level, its LUMO is a state of its box. The dipole is the whole cell's, and is positive where its positive end is on top.", "in_order": [{"state": "the surface before the step", "is": "a minimum", "bonded_neighbours_Å": {"Si11": "P12 2.32, Si23 2.35, Si27 2.35", "P12": "Si28 2.31, Si24 2.31, Si11 2.32"}, "loewdin_charges_e": {"Si11": 0.12, "P12": -0.17, "mean of all atoms": 0.04}, "moments_muB": {"cell": 1.0, "Si11": 0.58}, "gap_eV": {"r²SCAN+rVV10": 1.22, "HSE06-D3(BJ)": 1.53}, "band_edges_from_the_vacuum_eV": {"r²SCAN+rVV10": {"highest_filled": -5.05, "lowest_empty": -3.83}, "HSE06-D3(BJ)": {"highest_filled": -5.22, "lowest_empty": -3.69}}, "dipole_e_Å": 0.13}, {"state": "the arriving gas", "is": "a molecule of Si₂H₆", "lengths_Å": {"Si159–Si160": 2.34}, "stiff_vibrations_per_cm": [2209, 2214, 2215, 2216, 2224, 2225], "bonded_neighbours_Å": {"Si159": "H164 1.48, H165 1.48, H166 1.48, Si160 2.34", "Si160": "H163 1.48, H162 1.48, H161 1.48, Si159 2.34"}, "loewdin_charges_e": {"Si159": 0.4, "Si160": 0.4, "mean of all atoms": 0.05}, "homo_lumo_gap_eV": {"r²SCAN+rVV10": 7.19, "HSE06-D3(BJ)": 7.45}}, {"state": "the adsorbed complex", "is": "a minimum off the path, the lowest that was found with the gas whole, which may lie at another site", "energy_eV": -0.4, "lengths_Å": {"Si159–Si160": 2.35, "Si160–Si11": 3.7, "Si159–Si11": 3.79}, "stiff_vibrations_per_cm": [2184, 2193, 2195, 2204, 2211, 2218], "bonded_neighbours_Å": {"Si11": "P12 2.32, Si27 2.35, Si23 2.35", "Si159": "H166 1.49, H165 1.49, H164 1.49, Si160 2.35", "Si160": "H161 1.48, H162 1.49, H163 1.49, Si159 2.35"}, "loewdin_charges_e": {"Si11": 0.12, "Si159": 0.37, "Si160": 0.37, "mean of all atoms": 0.04}, "moments_muB": {"cell": 1.0, "Si11": 0.52}, "gap_eV": {"r²SCAN+rVV10": 1.17, "HSE06-D3(BJ)": 1.49}, "dipole_e_Å": 0.13}, {"state": "the path's start", "is": "a minimum", "energy_eV": -0.35, "lengths_Å": {"Si159–P12": 4.02, "Si160–Si11": 3.4, "Si159–Si160": 2.35}}, {"state": "intermediate 1", "is": "a minimum", "energy_eV": -0.32, "lengths_Å": {"Si159–P12": 4.15, "Si160–Si11": 3.93, "Si159–Si160": 2.34}}, {"state": "the saddle", "is": "a saddle", "energy_eV": 0.1, "lengths_Å": {"Si159–P12": 3.51, "Si160–Si11": 2.37, "Si159–Si160": 2.7}, "angles_deg": {"Si160–Si159–P12": 81, "Si159–Si160–Si11": 88}, "imaginary_wavenumber_per_cm": 59, "stiff_vibrations_per_cm": [1933, 2146, 2165, 2190, 2220, 2237], "bonded_neighbours_Å": {"Si11": "P12 2.34, Si27 2.37, Si160 2.37, Si23 2.37", "P12": "Si24 2.31, Si28 2.31, Si11 2.34", "Si159": "H166 1.48, H165 1.48, H164 1.49, Si160 2.70", "Si160": "H162 1.49, H161 1.49, H163 1.53, Si11 2.37, Si159 2.70"}, "loewdin_charges_e": {"Si11": 0.14, "P12": -0.19, "Si159": 0.44, "Si160": 0.31, "mean of all atoms": 0.04}, "moments_muB": {"cell": 1.0, "Si159": 0.46, "Si160": 0.12}, "gap_eV": {"r²SCAN+rVV10": 1.31, "HSE06-D3(BJ)": 1.68}, "dipole_e_Å": 0.14}, {"state": "the path's end", "is": "a minimum", "energy_eV": -0.89, "lengths_Å": {"Si159–P12": 2.25, "Si160–Si11": 2.34, "Si159–Si160": 3.87}, "stiff_vibrations_per_cm": [2198, 2207, 2215, 2219, 2237, 2243], "bonded_neighbours_Å": {"Si11": "Si160 2.34, Si23 2.35, Si27 2.35, P12 2.35", "P12": "Si159 2.25, Si24 2.32, Si28 2.33, Si11 2.35", "Si159": "H166 1.48, H164 1.48, H165 1.48, P12 2.25", "Si160": "H161 1.48, H163 1.49, H162 1.49, Si11 2.34"}, "loewdin_charges_e": {"Si11": 0.1, "P12": -0.01, "Si159": 0.53, "Si160": 0.39, "mean of all atoms": 0.04}, "moments_muB": {"cell": 1.0}, "gap_eV": {"r²SCAN+rVV10": 0.15, "HSE06-D3(BJ)": 0.32}, "dipole_e_Å": 0.45}]}, "structures": {"about": "Positions in Å of the reacting groups and the atoms that hold them, with the vacuum along +z. The slab is periodic in its plane, so two bonded atoms may be printed a cell apart. The minima and saddles are r²SCAN+rVV10's.", "the path's start": "Si11 8.60 7.69 14.84; P12 10.91 7.69 15.03; Si23 7.82 5.76 13.76; Si24 11.39 5.84 13.74; Si27 7.82 9.62 13.76; Si28 11.39 9.54 13.74; Si159 8.49 7.60 18.23; Si160 6.31 7.64 17.35; H161 6.05 6.46 16.49; H162 5.31 7.62 18.46; H163 6.06 8.88 16.55; H164 8.41 7.56 19.72; H165 9.23 6.40 17.78; H166 9.24 8.82 17.85", "the saddle": "Si11 8.57 7.70 14.91; P12 10.91 7.69 15.04; Si23 7.83 5.77 13.75; Si24 11.38 5.84 13.74; Si27 7.83 9.61 13.74; Si28 11.38 9.53 13.74; Si159 9.56 7.13 18.24; Si160 7.28 7.68 16.90; H161 6.89 6.39 17.54; H162 7.23 8.83 17.84; H163 6.06 7.95 16.02; H164 8.98 6.86 19.58; H165 10.24 5.92 17.71; H166 10.48 8.30 18.30", "the path's end": "Si11 8.44 7.68 14.89; P12 10.79 7.68 14.74; Si23 7.82 5.73 13.74; Si24 11.39 5.70 13.68; Si27 7.82 9.64 13.73; Si28 11.40 9.68 13.70; Si159 11.68 7.57 16.80; Si160 7.84 7.77 17.15; H161 8.01 6.46 17.83; H162 8.66 8.79 17.86; H163 6.41 8.18 17.21; H164 10.91 6.59 17.60; H165 13.08 7.10 16.62; H166 11.65 8.90 17.43"}, "run_times": ["relaxations with the learned potential PET-MAD and D3(BJ) (158 atoms): 40 s on 8 vCPUs (AMD EPYC).", "search for the step's paths with the learned potential PET-MAD and D3(BJ) (166 atoms): 2,944 s on 16 vCPUs (Intel Xeon).", "r²SCAN+rVV10 relaxation in our DFT code, with the learned potential PET-MAD choosing the steps, 4 runs (158 to 166 atoms): 198 to 389 s each on 16 vCPUs (AMD EPYC).", "r²SCAN+rVV10 single point in our DFT code, with a search for lower electronic states, 8 runs (158 to 166 atoms): 158 to 388 s each on 16 vCPUs (AMD EPYC).", "r²SCAN+rVV10 relaxation of a molecule in our DFT code, with the learned potential PET-MAD choosing the steps (8 atoms): 16 s on 8 vCPUs (AMD EPYC).", "r²SCAN+rVV10 single point of a molecule in our DFT code, with a search for lower electronic states (8 atoms): 25 s on 8 vCPUs (AMD EPYC).", "r²SCAN+rVV10 search for saddles and their ends in our DFT code, with the learned potential PET-MAD choosing the steps (166 atoms): 15,288 s on 16 vCPUs (Intel Xeon).", "rev-vdW-DF2 single point of a molecule in our DFT code, with a search for lower electronic states (8 atoms): 11 s on 8 vCPUs (AMD EPYC).", "RPBE single point of a molecule in our DFT code, with a search for lower electronic states (8 atoms): 6 s on 8 vCPUs (AMD EPYC).", "HSE06-D3(BJ) single point of a molecule in our DFT code, with a search for lower electronic states (8 atoms): 13 s on 8 vCPUs (AMD EPYC).", "rev-vdW-DF2 single point in our DFT code, with a search for lower electronic states (158 atoms): 110 s on 16 vCPUs (AMD EPYC).", "RPBE single point in our DFT code, with a search for lower electronic states (158 atoms): 72 s on 16 vCPUs (AMD EPYC).", "HSE06-D3(BJ) single point in our DFT code, with a search for lower electronic states (158 atoms): 18 s on one H200.", "rev-vdW-DF2 single points on 3 structures in our DFT code, with a search for lower electronic states (166 atoms): 671 s on 16 vCPUs (Intel Xeon).", "RPBE single points on 3 structures in our DFT code, with a search for lower electronic states (166 atoms): 420 s on 16 vCPUs (AMD EPYC).", "HSE06-D3(BJ) single points on 3 structures in our DFT code, with a search for lower electronic states (166 atoms): 69 s on one H200.", "r²SCAN+rVV10 force constants by finite differences in our DFT code, 4 runs (158 to 166 atoms): 758 to 2,849 s each on 16 vCPUs (AMD EPYC).", "r²SCAN+rVV10 force constants by finite differences in our DFT code (8 atoms): 80 s on 8 vCPUs (AMD EPYC).", "single points of a molecule or a capped cluster in HSE06-D3(BJ), ωB97M-V, r²SCAN+rVV10, in a triple-zeta basis, in our DFT code, 4 runs (8 to 29 atoms): 5 to 150 s each on 8 vCPUs (AMD EPYC, Intel Xeon).", "CCSD(T) of a molecule or a capped cluster in a triple-zeta basis, with MP2 in a quadruple-zeta one, in our DFT code, 3 runs (21 to 29 atoms): 281 to 1,461 s each on 32 vCPUs (AMD EPYC).", "CCSD(T) of a molecule or a capped cluster in a triple-zeta basis, with MP2 in a quadruple-zeta one, in our DFT code (8 atoms): 6 s on 8 vCPUs (AMD EPYC)."]}